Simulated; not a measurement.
{"formula": "MgCdGeCl6", "space_group": "P4_2nm", "property": "effective masses", "method": {"name": "r²SCAN+rVV10 without spin–orbit coupling or phonons, as the bare bands' conductivity masses, averaged over each edge's carriers at 300 K", "program": "The DFT code and BoltzTraP2 26.3.1", "known_error": "In our tests against HSE06 with spin–orbit coupling, r²SCAN's mean masses were 8% off for the electrons of 12 semiconductors and 13% off for the holes of nine, which were mostly too light."}, "notes": ["A carrier's mass is the harmonic mean over directions.", "The distance to the next band is the least at one k-point, among the states within 0.1 eV of the edge.", "Spin–orbit coupling splits a degenerate valence top, and can make the holes' density-of-states mass lighter.", "Coordinates of k are in the reciprocal axes of the conventional cell.", "The remaining notes are on the crystal's structure and ground state.", "The gap of a halide in r²SCAN+rVV10 is typically 25 to 35% too narrow, by our tests."], "structure": {"cell": {"a": 6.116, "c": 11.626}, "sites": [["Mg", "2a", 0, 0, 0], ["Cd", "2a", 0, 0, 0.3342], ["Ge", "2a", 0, 0, 0.6677], ["Cl", "4c", 0.1923, 0.1923, 0.1608], ["Cl", "4c", 0.1944, 0.1944, 0.8412], ["Cl", "4c", 0.2079, 0.2079, 0.4974]], "relaxed_in": "r²SCAN+rVV10", "starting_structure": "a calculated one from the Alexandria database"}, "values": {"electron_mass_mₑ": 1.0, "electron_masses_by_direction_mₑ": {"in the ab plane": 0.69, "along c": 25}, "electron_density_of_states_mass_mₑ": 3.8, "effective_density_of_conduction_states_at_300_K_per_cm3": 1.8e+20, "conduction_bottom_at": "near k = (0.27, 0.27, 0)", "distance_to_the_next_conduction_band_eV": 0.0, "hole_mass_mₑ": 1.5, "hole_masses_by_direction_mₑ": {"in the ab plane": 1.0, "along c": 18}, "hole_density_of_states_mass_mₑ": 9.3, "effective_density_of_valence_states_at_300_K_per_cm3": 7.2e+20, "valence_top_at": "R", "distance_to_the_next_valence_band_eV": 0.0}, "ground_state": {"method": "r²SCAN+rVV10", "program": "dft", "energy_above_hull_meV_per_atom": 55, "magnetic_order": "none"}, "notes_on_the_results": {"notes": ["Two bands meet at the valence top, to within 5 meV."]}, "run_times": {"this_property": ["r²SCAN+rVV10 single point with band energies, 6 runs (18 atoms, 32 k-points): from 22 s (bands at 24 k-points) to 56 s (bands at 320 k-points) on 16 vCPUs, summing to 3.7 min.", "r²SCAN+rVV10 single point with band energies (18 atoms, 32 k-points, bands at 2 k-points): 20 s on 4 vCPUs (Intel Xeon).", "BoltzTraP2, band interpolation and Boltzmann transport (18 atoms, 4 bands, 624 irreducible k-points): 9 s on 4 vCPUs (AMD EPYC).", "Together these used 62 vCPU-minutes."]}}